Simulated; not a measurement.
{"formula": "HfGeSe4", "space_group": "Cmc2_1", "property": "spontaneous polarisation and its reversal", "method": {"name": "r²SCAN+rVV10, with a search for a non-polar structure from which the Berry phase could be followed, at 0 K", "program": "The DFT code, with our own scripts for that search", "known_error": "In our tests on eight crystals a second program repeated the reference's energy within about 4 meV per atom, but those references all had sound paths to their crystals, and lay less than 200 meV per atom above them."}, "notes": ["The reference was relaxed with its symmetry held, and is given with its own axes, origin and order of sites.", "The search went on to far references, which take a large shear, or a shift of over 1.2 Å for some atom or 0.56 Å as a root mean square.", "References were sought only in the crystal's primitive cell. An antipolar order that needs a larger cell wasn't tried, and could lie far lower, even below the crystal.", "The values leave out spin–orbit coupling."], "caution": "Some of these results are doubtful; see the notes after them.", "structure": {"cell": {"a": 3.718, "b": 15.115, "c": 10.38}, "sites": [["Hf", "4a", 0, 0.1521, 0], ["Ge", "4a", 0, 0.2776, 0.2006], ["Se", "4a", 0, 0.1173, 0.7328], ["Se", "4a", 0, 0.2261, 0.4256], ["Se", "4a", 0, 0.4032, 0.6777], ["Se", "4a", 0, 0.4791, 0.4787]], "relaxed_in": "r²SCAN+rVV10", "starting_structure": "a calculated one from the Alexandria database"}, "values": {"spontaneous_polarisation_μC_per_cm2": null, "switching_barrier_upper_bound_meV_per_atom": null, "polar_well_depth_upper_bound_meV_per_atom": null, "ideal_switching_field_upper_bound_MV_per_cm": null, "reference_energy_above_the_crystal_meV_per_atom": 139, "reference_structure": {"space_group": "Cmcm", "cell": {"a": 3.637, "b": 16.844, "c": 10.48}, "sites": [["Hf", "4c", 0, 0.3636, 0.25], ["Ge", "4a", 0, 0, 0], ["Se", "4c", 0, 0.7586, 0.25], ["Se", "4c", 0, 0.986, 0.25], ["Se", "8f", 0, 0.3935, 0.5042]]}}, "ground_state": {"method": "r²SCAN+rVV10", "program": "dft", "energy_above_hull_meV_per_atom": 47, "magnetic_order": "none"}, "notes_on_the_results": {"notes": ["No polarisation or barrier is given. The reference is a non-polar structure halfway to the reversed crystal, but it has no gap, or one under 0.15 eV, in r²SCAN+rVV10 (whose gaps are usually too narrow). Each atom is taken straight to a nearby place of its kind in the reversed copy, so routes on which a group turns far, and most on which layers slide, aren't tried.", "With no path to it, a reference this high says little of how firmly the crystal is polar, and no depth is given for the polar well.", "A far one, in space group C2/m, lies 90.7 meV per atom above the crystal. It gives no polarisation, since it has no gap, or one under 0.15 eV, in r²SCAN+rVV10 (whose gaps are usually too narrow).", "The remaining notes are on the crystal's structure and ground state.", "At its size, the gap in r²SCAN+rVV10 is typically 20 to 40% too narrow, by our tests, and can be under half the real one."]}, "run_times": {"this_property": ["r²SCAN+rVV10 relaxation, 6 runs (12 atoms): from 29 s (270 k-points, 4 steps) to 56 s (336 k-points, 4 steps) on 16 vCPUs (AMD EPYC), summing to 4.0 min."]}}